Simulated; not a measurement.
{"formula": "C10H11BrN3O3Re", "space_group": "P-1", "property": "relaxed structure and formation energy", "method": {"name": "r²SCAN+rVV10", "program": "dft", "known_error": "On molecular and organic crystals with hydrogen in our tests, none with a Hubbard U, it put 14 formation energies 0.1 eV per atom below their measured enthalpies, and made volumes 5% too small, on average. Its competing phases and elements may have used any of our builds. Put on one zero, their energies agreed within 0.13 meV per atom in nine of ten, but about one magnetic run in fifty ended in another state."}, "notes": ["The values with spin–orbit coupling rest on a further run, with no atom moved. All the others leave it out.", "The hull is built from a list of measured and predicted phases of these elements, in the same method. Most of those were relaxed by a learned potential and then loosely by DFT, which in a few left the potential's cell as it was.", "In our tests the cohesive energies of 22 transition metals missed by 0.4 eV per atom on average, and a compound carries its elements' errors in proportion.", "The formation energy leaves out zero-point energy, which matters with so much hydrogen, and in our tests those of compounds rich in N–H bonds lay 0.06 to 0.19 eV per atom below their measured enthalpies.", "The cohesive energy is relative to free atoms, and not to free molecules.", "An organic compound can lie far above the hull and still keep, since its bonds change only over high barriers.", "The groups are judged by their atoms' distances, and leave out bonds to metals.", "A label such as C1 counts that element's sites, in the structure's order.", "The formation energy is relative to hcp Re, graphite, O₂ molecules, N₂ molecules, H₂ molecules and solid Br₂.", "Our list of phases has no other structure of this formula, so none was compared.", "In a crystal of molecules, the gap in r²SCAN+rVV10 was typically 35 to 45% narrower than by G₀W₀ in our tests."], "structure": {"cell": {"a": 7.532, "b": 8.985, "c": 10.652, "alpha": 103.7, "beta": 110.49, "gamma": 100.04}, "sites": [["Re", "2i", 0.0291, 0.298, 0.1566], ["C", "2i", 0.0191, 0.2749, 0.5632], ["C", "2i", 0.0195, 0.2651, 0.9709], ["C", "2i", 0.1065, 0.3527, 0.4901], ["C", "2i", 0.1301, 0.8564, 0.5359], ["C", "2i", 0.1767, 0.6031, 0.8862], ["C", "2i", 0.2262, 0.9666, 0.8005], ["C", "2i", 0.2219, 0.501, 0.2206], ["C", "2i", 0.2802, 0.4941, 0.5509], ["C", "2i", 0.2746, 0.9697, 0.5136], ["C", "2i", 0.3723, 0.118, 0.8294], ["O", "2i", 0.0103, 0.2374, 0.8566], ["O", "2i", 0.3032, 0.5427, 0.912], ["O", "2i", 0.3363, 0.624, 0.2584], ["N", "2i", 0.0147, 0.2751, 0.3519], ["N", "2i", 0.1291, 0.856, 0.665], ["N", "2i", 0.176, 0.9266, 0.8939], ["H", "2i", 0.0574, 0.3125, 0.6754], ["H", "2i", 0.2431, 1.0094, 0.9932], ["H", "2i", 0.2655, 0.572, 0.4858], ["H", "2i", 0.2433, 0.9331, 0.4012], ["H", "2i", 0.2685, 0.0927, 0.5453], ["H", "2i", 0.3045, 0.5622, 0.6575], ["H", "2i", 0.3071, 0.1873, 0.7639], ["H", "2i", 0.4119, 0.4553, 0.5583], ["H", "2i", 0.4246, 0.9673, 0.5731], ["H", "2i", 0.4226, 0.1891, 0.9399], ["H", "2i", 0.4989, 0.0953, 0.8088], ["Br", "2i", 0.3189, 0.1586, 0.2277]], "relaxed_in": "r²SCAN+rVV10", "before_relaxation": {"source": "a measured one from the Crystallography Open Database", "space_group": "P-1", "cell": {"a": 7.691, "b": 9.301, "c": 10.775, "alpha": 103.75, "beta": 109.94, "gamma": 101.17}, "sites": [["Re", "2i", 0.0347, 0.2902, 0.1606], ["C", "2i", 0.0155, 0.2702, 0.5595], ["C", "2i", 0.0264, 0.2663, 0.9783], ["C", "2i", 0.1019, 0.3434, 0.4884], ["C", "2i", 0.1285, 0.8594, 0.5375], ["C", "2i", 0.171, 0.6136, 0.8812], ["C", "2i", 0.2208, 0.9683, 0.8002], ["C", "2i", 0.2225, 0.4929, 0.2243], ["C", "2i", 0.2735, 0.4853, 0.5499], ["C", "2i", 0.2747, 0.9721, 0.5174], ["C", "2i", 0.3692, 0.1144, 0.8304], ["O", "2i", 0.0154, 0.2504, 0.8671], ["O", "2i", 0.2878, 0.5597, 0.9041], ["O", "2i", 0.3318, 0.6101, 0.2597], ["N", "2i", 0.0186, 0.2683, 0.3534], ["N", "2i", 0.1279, 0.8605, 0.6654], ["N", "2i", 0.167, 0.9294, 0.8901], ["H", "2i", 0.049, 0.3031, 0.6553], ["H", "2i", 0.2135, 0.9937, 0.9738], ["H", "2i", 0.2451, 0.5574, 0.5009], ["H", "2i", 0.2522, 0.9429, 0.4203], ["H", "2i", 0.2632, 0.0743, 0.5472], ["H", "2i", 0.3021, 0.5327, 0.6469], ["H", "2i", 0.312, 0.1729, 0.7744], ["H", "2i", 0.3834, 0.4568, 0.5413], ["H", "2i", 0.4026, 0.9716, 0.5717], ["H", "2i", 0.4179, 0.1743, 0.9276], ["H", "2i", 0.4738, 0.0907, 0.8089], ["Br", "2i", 0.3138, 0.1581, 0.2249]]}}, "values": {"formation_energy_eV_per_atom": -0.313, "energy_above_hull_meV_per_atom": 192, "cohesive_energy_eV_per_atom": 4.98, "band_gap_eV": 2.66, "gap_is_direct": false, "least_direct_gap_eV": 2.71, "density_g_per_cm3": 2.57, "volume_Å3_per_atom": 10.85, "magnetic_order": "none", "formation_energy_with_spin_orbit_eV_per_atom": -0.309, "band_gap_with_spin_orbit_eV": 2.57, "least_direct_gap_with_spin_orbit_eV": 2.59, "covalent_groups_of_non_metals_per_formula_unit": {"C7H11N3": 1, "CO": 3}, "dimensions_of_bonding": 0, "is_polar": false, "nearest_neighbours_Å": {"N–H": 1.02, "C–H": 1.08, "C–O": 1.16, "C–N": 1.28, "Re–C": 1.89, "H–Br": 2.35}, "neighbours": {"Re": "3 C (1 at 1.89, 1 at 1.90 and 1 at 1.92 Å), 2 N at 2.14 and 2.18 Å and 1 Br at 2.67 Å [ReC₃N₂Br octahedron, uneven bonds, angles 72 to 103°]", "C1": "1 H at 1.08 Å and 2 C at 1.37 and 1.41 Å (C–C–C 107°)", "C2, C5 and C7": "1 O at 1.16 Å and 1 Re at 1.89 to 1.92 Å (O–C–Re 177 to 180°)", "C3 and C4": "1 N at 1.33 to 1.38 Å and 2 C at 1.37 to 1.48 Å", "C6": "2 N at 1.28 and 1.39 Å and 1 C at 1.48 Å", "C8, C9 and C10": "3 H at 1.09 Å and 1 C at 1.48 Å", "O1, O2 and O3": "1 C at 1.16 Å", "N1": "1 C at 1.33 Å, 1 N at 1.38 Å (C–N–N 106°) and 1 Re at 2.18 Å", "N2": "2 C at 1.38 and 1.39 Å and 1 N at 1.38 Å", "N3": "1 H at 1.02 Å, 1 C at 1.28 Å and 1 Re at 2.14 Å (C–N–Re 122°)", "H1, H3, H4, H5, H6, H7, H8, H9, H10 and H11": "1 C at 1.08 to 1.09 Å", "H2": "1 N at 1.02 Å, facing 1 Br at 2.35 Å (N–H···Br 164°)", "Br": "1 H at 2.35 Å (bonded to another atom) and 1 Re at 2.67 Å"}, "lowest_mixture_of_other_formulas": [{"formula": "C", "share_of_atoms": 0.297}, {"formula": "NH4CH2O2N", "space_group": "Ibam", "share_of_atoms": 0.284, "formation_energy_eV_per_atom": -0.731, "structure_is_from": "the Materials Project"}, {"formula": "NH4Br", "space_group": "P-43m", "share_of_atoms": 0.207, "formation_energy_eV_per_atom": -0.6, "structure_is_from": "the Materials Project"}, {"formula": "(NH4)2CO3·H2O", "space_group": "Pnma", "share_of_atoms": 0.147, "formation_energy_eV_per_atom": -0.855, "structure_is_from": "OQMD"}, {"formula": "Re2C", "space_group": "P6_3/mmc", "share_of_atoms": 0.039, "formation_energy_eV_per_atom": -0.104, "structure_is_from": "the Materials Project"}, {"formula": "ReO2", "space_group": "Pbcn", "share_of_atoms": 0.026, "formation_energy_eV_per_atom": -1.69, "structure_is_from": "the Materials Project"}], "energy_above_that_mixture_meV_per_atom": 192}, "measured": ["Measured at an unlisted temperature: a = 7.691 Å, b = 9.301 Å, c = 10.775 Å, α = 103.75°, β = 109.94° and γ = 101.17° (Arroyo et al., Inorganic chemistry, 2006; COD 4350350). The relaxed volume is 6.2% smaller. In the measured cell, the relaxed fractional coordinates put every atom but H within 0.23 Å of its measured place, and every H within 0.30 Å. A measured place of H is often rough, above all where it was found with X-rays, which hardly see H and put it too near the atom that it is bonded to. One C atom's nearest O in the measured crystal lies at 1.10 Å, and in the relaxed one those two lie 1.16 Å apart. Either the calculation or the measurement may be at fault, since published coordinates are often much less sure than the cell."], "notes_on_the_results": {"notes": ["DFT reaches this structure both by itself and after a learned potential has taken the relaxation's first steps. No distortion of lower symmetry was looked for, except any that an order of spins or orbitals brings, so the crystal may be unstable against one.", "Its volume ends 6% smaller than in the measured structure from which it began. The calculation leaves out thermal and zero-point expansion.", "The strongest bonds, judged by their lengths, form separate ReC₁₀O₃N₃H₁₁Br groups, and the shortest contact between those is H–H at 2.28 Å. Between atoms other than H it is O–O at 2.99 Å.", "No moments survive from a start with parallel spins.", "The band gap is indirect, from the zone-boundary point k = (0.5, 0, 0) to Γ. The least direct gap lies at Γ. Here k is in the reciprocal axes of the conventional cell."]}, "run_times": {"relaxation_and_ground_state": ["The learned potential PET-MAD, first guess at the structure, which DFT may not use (58 atoms): 21 s on 4 vCPUs (Intel Xeon).", "r²SCAN+rVV10 single point, 3 runs (58 atoms): from 12 s (12 k-points) to 30 s (18 k-points, spin-polarised) on 16 vCPUs (Intel Xeon), summing to 71 s.", "r²SCAN+rVV10 relaxation, 4 runs (58 atoms): from 14 s (72 k-points, 2 steps) to 70 s (18 k-points, 14 steps) on 16 vCPUs, summing to 2.5 min.", "r²SCAN+rVV10 single point with band energies, 2 runs (58 atoms, 18 k-points): 23 s (bands at 29 k-points) and 63 s (bands at 83 k-points) on 16 vCPUs (Intel Xeon).", "r²SCAN+rVV10+SOC single point with band energies (58 atoms, 12 k-points, bands at 14 k-points): 45 s on 16 vCPUs (Intel Xeon).", "Together these used 95 vCPU-minutes."]}}